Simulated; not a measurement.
{"formula": "Fe7Pt", "space_group": "Im-3m", "property": "surface energy and work function", "of": {"face": "(1 0 0)", "terminations": ["Fe3Pt, with 4 Fe at 1.46 Å beneath it as cut", "4 Fe, with Fe3Pt at 1.46 Å beneath it as cut"]}, "method": {"name": "r²SCAN on a slab", "program": "dft", "known_error": "In our r²SCAN tests on four faces of Fe and Ni, work functions were 0.25 to 1.0 eV too low, and Fe's mean surface energy matched measurement; other magnets' are untested."}, "notes": ["The slab was started in the crystal's magnetic order, and no other was tried at the face.", "The surface stress is rough: in our test on one face of a metal, it went from 0.8 to 1.9 N/m with the mesh and the thickness.", "The moments are sizes, for each element's outermost atoms, however deep those lie. Each is within a sphere whose radius is about 0.4 of its atom's shortest bond, so a change in that bond at the face changes the value by that alone.", "The cut breaks 53.0 Fe–Fe (2.52 to 2.91 Å) and 17.7 Fe–Pt (2.52 to 2.91 Å) bonds per nm², for the two new faces together.", "The slab's two sides differ, so its energy and stress are their means, and any pair of numbers is in the order of the terminations.", "The slab is bare and stoichiometric. A learned potential (PET-OMat) chose its cut and starting positions, from which r²SCAN relaxed it, with its middle held. A reconstruction may have been missed, and no other thickness was tried.", "The values leave out spin–orbit coupling.", "The remaining notes are on the crystal's structure and ground state.", "r²SCAN puts the magnetic metals Cr, Fe and Co too low in energy beside many of their compounds, so one that has been made can seem unstable, most of all where that element is among its competing phases.", "r²SCAN can give a metal moments that are too large, or that the real one lacks, and can choose the wrong order."], "values": {"mean_surface_energy_J_per_m2": 2.48, "work_function_eV": [4.19, 3.64], "mean_tensile_surface_stress_averaged_over_directions_N_per_m": 2.4, "outer_atoms_move_out_from_slab_middle_A": [{"Fe": -0.08, "Pt": 0.03}, {"Fe": -0.07}], "moment_within_spheres_of_topmost_atoms_μB": [{"Fe": 3.16, "Pt": 0.44}, {"Fe": 3.15, "Pt": 0.52}], "their_moment_within_spheres_in_the_crystal_μB": [{"Fe": 2.8, "Pt": 0.58}, {"Fe": 2.95, "Pt": 0.58}]}, "structure": {"cell": {"a": 5.827}, "sites": [["Fe", "6b", 0, 0.5, 0.5], ["Fe", "8c", 0.25, 0.25, 0.25], ["Pt", "2a", 0, 0, 0]], "relaxed_in": "r²SCAN", "starting_structure": "a calculated one, made by putting other elements into a structure from the Materials Project or the Crystallography Open Database and relaxing it with the learned potential PET-OMat", "slab": {"atoms": 32, "thickness_A": 11.7, "surface_cell": {"a": 5.83, "b": 5.83, "gamma": 90.0}}}, "ground_state": {"method": "r²SCAN", "program": "dft", "energy_above_hull_meV_per_atom": 9, "magnetic_order": "ferromagnetic"}, "notes_on_the_results": {"notes": ["The remaining notes are on the crystal's structure and ground state.", "Another structure of this formula, one from our own calculations in space group Cmmm, lies 5 meV per atom below the crystal."]}, "run_times": {"this_property": ["The learned potential PET-OMat, first guess at the structure, which DFT may not use (8 atoms): 10 s on 4 vCPUs (AMD EPYC).", "The learned potential PET-OMat, screening and relaxations of candidate slabs, 3 runs (at most 96 atoms): from 27 s (1 face) to 90 s (7 faces) on 16 vCPUs, summing to 2.6 min.", "r²SCAN relaxation in a fixed cell (24 atoms, 64 k-points, spin-polarised, cell with vacuum, 4 steps): 7.5 min on 4 vCPUs (Intel Xeon Platinum 8488C).", "r²SCAN relaxation in a fixed cell, 3 runs (spin-polarised, cell with vacuum, 5 steps): from 65 s (32 atoms, 49 k-points) to 3.8 min (40 atoms, 40 k-points) on 16 vCPUs, summing to 7.8 min.", "r²SCAN single point, 2 runs (spin-polarised, cell with vacuum): 5 s (24 atoms, 121 k-points) and 9 s (40 atoms, 77 k-points) on one H100 GPU.", "r²SCAN single point, 3 runs (8 atoms, spin-polarised): from 93 s (2,156 k-points) to 2.7 min (1,936 k-points) on 4 vCPUs, summing to 6.1 min.", "r²SCAN single point, 2 runs (spin-polarised, cell with vacuum): 96 s (32 atoms, 100 k-points) and 5.5 min (40 atoms, 77 k-points) on 16 vCPUs (Intel Xeon).", "Together these used 5.6 vCPU-hours and 14 s of an H100.", "These runs were for 4 cuts of its faces together."]}}